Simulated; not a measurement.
{"formula": "Nb3Sb", "space_group": "Pm-3n", "property": "plasma frequency and Fermi velocity", "method": {"name": "r²SCAN", "program": "The DFT code and BoltzTraP2 26.3.1", "known_error": "In our tests on 28 metals, its plasma frequencies missed the measured ones by 13% in the median and were mostly too high, most of all in the magnets Fe and FeSn, at 1.7 and 2.6 times the measured."}, "notes": ["BoltzTraP2 interpolated the bands from 344 irreducible k-points. The sums over the Fermi surface are at 300 K, without spin–orbit coupling. The plasma frequency is Drude's, unscreened. All electrons are taken to have one mean free path λ, which isn't calculated. Correlations that make electrons heavier are left out."], "values": {"plasma_frequency_eV": 2.35, "rms_fermi_velocity_1e5_m_per_s": 3.47, "resistivity_times_mean_free_path_1e-16_ohm_m2": 32.5}, "structure": {"cell": {"a": 5.281}, "sites": [["Nb", "6c", 0.25, 0, 0.5], ["Sb", "2a", 0, 0, 0]], "relaxed_in": "r²SCAN", "starting_structure": "a measured one from the Crystallography Open Database"}, "ground_state": {"method": "r²SCAN", "program": "dft", "energy_above_hull_meV_per_atom": 0, "magnetic_order": "none"}, "run_times": {"this_property": ["r²SCAN single point with band energies, 3 runs (8 atoms, 500 k-points): from 6 s (bands at 28 k-points) to 15 s (bands at 146 k-points) on 4 vCPUs (AMD EPYC), summing to 30 s.", "r²SCAN single point with band energies, 4 runs (8 atoms, 500 k-points): from 10 s (bands at 344 k-points) to 20 s (bands at 320 k-points) on 16 vCPUs, summing to 57 s.", "BoltzTraP2, band interpolation and Boltzmann transport, 4 runs (8 atoms, 10 bands): from 3 s (28 irreducible k-points) to 4 s (344 irreducible k-points) on 4 vCPUs (AMD EPYC), summing to 14 s.", "Together these used 18 vCPU-minutes."]}}